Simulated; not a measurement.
{"formula": "V2O3", "space_group": "Iba2", "property": "band gap and magnetic moments under pressure", "method": {"name": "r²SCAN+U (U = 1 eV on V), from cells of slightly less and more volume with the shape and atoms relaxed, at 0 K", "program": "dft", "known_error": "In our tests of r²SCAN on nine mostly stiff crystals without moments, the gap's dE/d ln V was on average 1.0 eV from the measured one and its dE/dP 7 meV per GPa, though a soft crystal's error per GPa can be many times that, and those tests say nothing of a magnet's slopes."}, "notes": ["The remaining notes are on the crystal's structure and ground state.", "The crystal's structure is within 0.1 Å of space group Ibca.", "In our tests on oxides, the gap in r²SCAN with a U missed measured ones by 0.5 eV on average, and was about as often too wide as too narrow.", "r²SCAN+U can choose the wrong magnetic order, or give one to a crystal that really has none.", "With a U, an order of the d orbitals can distort a crystal far more than it really does."], "caution": "The crystal's structure or ground state is in some doubt; see the notes after the results.", "structure": {"cell": {"a": 9.405, "b": 9.489, "c": 9.328}, "sites": [["V", "4a", 0, 0, 0], ["V", "4b", 0, 0.5, 0.0611], ["V", "8c", 0.0018, 0.2492, 0.2802], ["V", "8c", 0.2168, 0.2499, 0.0297], ["V", "8c", 0.2489, 0.4688, 0.7807], ["O", "8c", 0.0931, 0.3915, 0.9057], ["O", "8c", 0.0944, 0.1076, 0.154], ["O", "8c", 0.1318, 0.3501, 0.6345], ["O", "8c", 0.1328, 0.1482, 0.4271], ["O", "8c", 0.1401, 0.1211, 0.8761], ["O", "8c", 0.1408, 0.3791, 0.1834]], "relaxed_in": "r²SCAN+U (U = 1 eV on V)", "starting_structure": "a calculated one from the Materials Project"}, "values": {"gap_slope_with_pressure_meV_per_GPa": -10.8, "gap_slope_with_log_volume_eV": 2.3, "least_direct_gap_slope_with_log_volume_eV": 2.25, "log_moment_slope_with_log_volume": 0.24, "hydrostatic_bulk_modulus_GPa": 213}, "measured": ["Measured on V2O3 (karelianite, R-3c): bulk modulus 171 GPa (isothermal, pressure derivative assumed 4, high-pressure XRD).", "Measured on V2O3 (karelianite, corundum type, R-3c): bulk modulus 175 GPa (300 K).", "Measured on V2O3 (α-Al2O3 type (trigonal), R-3c): bulk modulus 168.3 GPa (single crystal, 273 K, adiabatic, Hill average, ultrasonic pulse)."], "ground_state": {"method": "r²SCAN+U", "program": "dft", "energy_above_hull_meV_per_atom": 0, "band_gap_eV": 0.92, "magnetic_order": "antiferromagnetic", "kind_of_order_is_decided_in_this_method": false}, "notes_on_the_results": {"notes": ["With 2% less and more volume (steps of 0.02 in ln V), and the shape and atoms relaxed, in the same magnetic order, the pressure changes by +4.44 and −4.09 GPa, which is a bulk modulus of 213 GPa. Each 1% of volume changes a by 0.33%, b by 0.32% and c by 0.35%.", "The r²SCAN+U gap changes by −47 meV when squeezed and by +45 meV when stretched, so dE/d ln V is 2.30 eV and dE/dP is −10.8 meV per GPa.", "The least direct gap changes by −46 meV when squeezed and by +44 meV when stretched, so its dE/d ln V is 2.25 eV and its dE/dP is −10.6 meV per GPa.", "The integral of the spin density's size, which is 0.80 μB per atom, changes by −0.49% when squeezed and by +0.48% when stretched, so d ln m/d ln V is 0.24.", "The remaining notes are on the crystal's structure and ground state.", "The crystal's relaxation began in space group Ia-3 with 40 atoms in the primitive cell, and didn't keep that symmetry.", "The magnetic order is undecided, since the lowest states are too close to rank with confidence."]}, "run_times": {"this_property": ["r²SCAN+U relaxation in a fixed cell, 6 runs (40 atoms, 96 k-points, spin-polarised): from 5.5 min (2 steps) to 14 min (5 steps) on 16 vCPUs, summing to 60 min.", "r²SCAN+U single point with band energies, 3 runs (40 atoms, 96 k-points, spin-polarised): from 3.5 min (bands at 52 k-points) to 11 min (bands at 51 k-points) on 16 vCPUs, summing to 18 min.", "Together these used 21 vCPU-hours."]}}